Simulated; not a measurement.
{"formula": "SrCu2SiS4", "space_group": "I222", "property": "relaxed structure and formation energy", "method": {"name": "r²SCAN", "program": "dft", "known_error": "On compounds other than oxides and halides in our tests, it missed measured formation enthalpies by 0.06 eV per atom and volumes by 1.6% on average. Its competing phases and elements may have used any of our builds. Put on one zero, their energies agreed within 0.13 meV per atom in nine of ten, but about one magnetic run in fifty ended in another state."}, "notes": ["A learned potential took the relaxation's first steps, and DFT finished it. No distortion of lower symmetry was looked for, except any that an order of spins or orbitals brings, so the crystal may be unstable against one.", "The hull is built from a list of measured and predicted phases of these elements, in the same method. Most of those were relaxed by a learned potential and then loosely by DFT, which in a few left the potential's cell as it was.", "In our tests the cohesive energies of 22 transition metals missed by 0.4 eV per atom on average, and a compound carries its elements' errors in proportion.", "Our list of phases has no other structure of this formula, so none was compared.", "r²SCAN puts Cu's and Ag's filled d levels too high, so such a compound's gap is typically 0.6 to 1.1 eV too narrow, and can close."], "structure": {"cell": {"a": 6.17, "b": 6.789, "c": 7.741}, "sites": [["Sr", "2a", 0, 0, 0], ["Cu", "4j", 0, 0.5, 0.179], ["Si", "2c", 0, 0, 0.5], ["S", "8k", 0.2008, 0.1801, 0.34]], "relaxed_in": "r²SCAN", "before_relaxation": {"source": "a calculated one from the Alexandria database", "space_group": "I222", "cell": {"a": 6.184, "b": 6.896, "c": 7.799}, "sites": [["Sr", "2a", 0, 0, 0], ["Cu", "4j", 0, 0.5, 0.175], ["Si", "2c", 0, 0, 0.5], ["S", "8k", 0.2009, 0.1782, 0.3392]]}}, "values": {"formation_energy_eV_per_atom": -1.025, "energy_above_hull_meV_per_atom": 39, "cohesive_energy_eV_per_atom": 4.28, "band_gap_eV": 1.13, "gap_is_direct": true, "least_direct_gap_eV": 1.13, "density_g_per_cm3": 3.8, "volume_Å3_per_atom": 20.27, "magnetic_order": "none", "dimensions_of_bonding": 3, "is_polar": false, "nearest_neighbours_Å": {"Si–S": 2.14, "Cu–S": 2.22, "Sr–S": 3.11}, "neighbours": {"Sr": "8 S (4 at 3.11 and 4 at 3.16 Å) [SrS₈ triangular dodecahedron]", "Cu": "4 S (2 at 2.22 and 2 at 2.79 Å, the nearest two 172° apart) and 1 Cu at 2.77 Å [CuS₄, with angles of 88, 95, 127 and 172°]", "Si": "4 S at 2.14 Å [SiS₄ tetrahedron]", "S": "1 Si at 2.14 Å, 2 Cu at 2.22 and 2.79 Å and 2 Sr at 3.11 and 3.16 Å"}, "shortest_distances_of_other_pairs_Å": {"Cu–Si": 3.38, "Sr–Cu": 3.67, "Sr–Si": 3.87}, "lowest_mixture_of_other_formulas": [{"formula": "Cu3SiS4", "space_group": "I-42m", "share_of_atoms": 0.5, "formation_energy_eV_per_atom": -0.536, "structure_is_from": "Alexandria"}, {"formula": "Sr2SiS4", "space_group": "P2_1/m", "share_of_atoms": 0.438, "formation_energy_eV_per_atom": -1.819, "structure_is_from": "the Materials Project"}, {"formula": "Cu", "share_of_atoms": 0.062}], "energy_above_that_mixture_meV_per_atom": 39}, "measured": ["Measured on Cu2SrSiS4 (trigonal): band gap 3.04 eV.", "Measured on Cu2SrSiS4 (trigonal): band gap 3.4 eV.", "Measured on Cu2SrSiS4 (phase not stated): density 3.825 g/cm³ (X-ray density, trigonal).", "Measured on Cu2SrSiS4 (trigonal): density 3.825 g/cm³ (from X-ray cell).", "Measured on Cu2SrSiS4 (P31): smallest direct gap 3.4 eV (powder, diffuse reflectance)."], "notes_on_the_results": {"notes": ["Through its 8 S, Sr shares edges with 8 Cu and 2 Si, and corners with 8 Sr and 4 Si. Through its 4 S, Cu shares edges with 4 Sr, and corners with 4 Cu (Cu–S–Cu 140°) and 4 Si. Through its 4 S, Si shares edges with 2 Sr, and corners with 4 Sr and 8 Cu.", "The formation energy is relative to fcc Sr (ferromagnetic in r²SCAN, unlike the real metal; the moments lower that metal by about 8 meV per Sr atom), fcc Cu, diamond Si and orthorhombic S₈.", "No moments survive from a start with parallel spins.", "The band gap is direct, at the zone-boundary point k = (0, 0, 1). Here k is in the reciprocal axes of the conventional cell."]}, "run_times": {"relaxation_and_ground_state": ["The learned potential PET-MAD, first guess at the structure, which DFT may not use (8 atoms): 11 s on 4 vCPUs (Intel Xeon).", "r²SCAN single point, 2 runs (8 atoms): 13 s (4×4×4 k-mesh, spin-polarised) and 13 s (6×6×6 k-mesh) on 4 vCPUs (AMD EPYC).", "r²SCAN relaxation (8 atoms, 4×4×4 k-mesh, 7 steps): 20 s on 4 vCPUs (AMD EPYC).", "r²SCAN single point with band energies, 2 runs (8 atoms, 4×4×4 k-mesh): 9 s (bands at 12 k-points) and 19 s (bands at 92 k-points) on 4 vCPUs (AMD EPYC).", "Together these used 5.7 vCPU-minutes."]}}